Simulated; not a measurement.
{"formula": "Ag5AsSe4", "space_group": "P1", "property": "surface energy and band edges", "of": {"face": "(0 1 0)", "terminations": ["Ag (out of AgAs), with Ag at 1.74 Å beneath it as cut", "As (out of AgAs), with Se at 0.91 Å beneath it as cut"]}, "method": {"name": "r²SCAN+rVV10 on a slab", "program": "dft"}, "notes": ["The cut shares one plane's atoms unevenly between the two sides, and a face that ends in a whole plane can have very different values.", "The slab's two sides differ, so its energy and stress are their means, and any pair of numbers is in the order of the terminations.", "The slab is bare and stoichiometric. A learned potential (PET-OMat) chose its cut.", "The remaining notes are on the crystal's structure and ground state.", "r²SCAN+rVV10 puts Cu's and Ag's filled d levels too high, so such a compound's gap is typically 0.6 to 1.1 eV too narrow, and can close."], "caution": "Some of these results are doubtful; see the notes after them.", "values": {"mean_surface_energy_J_per_m2": null, "ionisation_energy_eV": null, "electron_affinity_eV": null}, "structure": {"cell": {"a": 4.361, "b": 6.647, "c": 7.8, "alpha": 94.12, "beta": 91.54, "gamma": 80.26}, "sites": [["Ag", "1a", 0, 0, 0], ["Ag", "1a", -0.3231, 0.2963, 0.6479], ["Ag", "1a", 0.2505, 0.983, 0.6653], ["Ag", "1a", 1.1072, 0.5625, 0.8159], ["Ag", "1a", 0.4352, -0.0041, 0.2994], ["As", "1a", 0.1121, 0.5599, 0.3138], ["Se", "1a", -0.0777, 0.2426, 0.3501], ["Se", "1a", 0.4154, 0.2237, 0.9179], ["Se", "1a", 0.8449, 0.7511, 0.5593], ["Se", "1a", 0.7465, 0.7, 0.0988]], "relaxed_in": "r²SCAN+rVV10", "starting_structure": "a calculated one from the Alexandria database", "slab": {"atoms": 30, "thickness_A": 19.6, "surface_cell": {"a": 4.36, "b": 7.8, "gamma": 91.5}}}, "ground_state": {"method": "r²SCAN+rVV10", "program": "dft", "energy_above_hull_meV_per_atom": 28, "magnetic_order": "none"}, "notes_on_the_results": {"notes": ["As cut, the slab has an electric field inside, from a polar cut or from charge that passes between its sides, and it wasn't relaxed. Another termination of this face needn't have one. Such a field tilts a slab's levels, and makes its energy depend on its thickness. So its figures are unreliable, and none is given as a value.", "The cut breaks 5.9 Ag–Se (2.58 to 2.75 Å) and 2.9 As–Se (2.43 Å) bonds per nm², besides 5.9 Ag–Ag (3.12 to 3.27 Å) and 2.9 Ag–Se (3.35 Å) contacts, for the two new faces together.", "The remaining notes are on the crystal's structure and ground state.", "The crystal's relaxation moved far from the starting structure."], "on_the_method": {"known_error": "None applies, since it gives no value."}}, "run_times": {"this_property": ["The learned potential PET-OMat, first guess at the structure, which DFT may not use (10 atoms): 12 s on 4 vCPUs (AMD EPYC).", "The learned potential PET-OMat, screening and relaxations of candidate slabs, 5 runs (at most 128 atoms): from 97 s (1 face) to 4.8 min (14 faces) on 16 vCPUs, summing to 12 min.", "r²SCAN+rVV10 single point, 35 runs: from 15 s (20 atoms, 36 k-points) to 23 min (100 atoms, 35 k-points, cell with vacuum) on 16 vCPUs, summing to 2.1 h.", "r²SCAN+rVV10 single point, 4 runs (10 atoms): from 27 s (72 k-points) to 34 s (60 k-points) on 4 vCPUs (Intel Xeon), summing to 2.0 min.", "r²SCAN+rVV10 relaxation in a fixed cell, 5 runs (cell with vacuum): from 52 s (30 atoms, 8 k-points, 8 steps) to 7.7 min (60 atoms, 9 k-points, 12 steps) on 16 vCPUs, summing to 15 min.", "r²SCAN+rVV10 single point with band energies, 2 runs (cell with vacuum): 3.0 min (40 atoms, 21 k-points, bands at 26 k-points) and 12 min (60 atoms, 49 k-points, bands at 20 k-points) on 16 vCPUs (Intel Xeon).", "r²SCAN+rVV10 single point with band energies, 2 runs (10 atoms, bands at 1 k-point): 23 s (40 k-points) and 34 s (72 k-points) on 4 vCPUs (Intel Xeon).", "HSE06 single point with band energies (10 atoms, 72 k-points, bands at 4 k-points): 1.7 min on 16 vCPUs (Intel Xeon).", "HSE06 single point (30 atoms, 8 k-points, cell with vacuum): 3.6 min on 16 vCPUs (Intel Xeon).", "Together these used 47 vCPU-hours.", "These runs were for 9 cuts of its faces together."]}}